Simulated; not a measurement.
{"formula": "Ni5B16", "space_group": "Pmma", "property": "relaxed structure and formation energy", "method": {"name": "r²SCAN", "program": "dft", "known_error": "On alloys and other crystals with few anions or none in our tests, it missed measured formation enthalpies by 0.05 eV per atom and volumes by 1.5% on average. Its competing phases and elements may have used any of our builds. Put on one zero, their energies agreed within 0.13 meV per atom in nine of ten, but about one magnetic run in fifty ended in another state."}, "notes": ["A learned potential took the relaxation's first steps, and DFT finished it. No distortion of lower symmetry was looked for, except any that an order of spins or orbitals brings, so the crystal may be unstable against one.", "The hull is built from a list of measured and predicted phases of these elements, in the same method. Most of those were relaxed by a learned potential and then loosely by DFT, which in a few left the potential's cell as it was.", "In our tests the cohesive energies of 22 transition metals missed by 0.4 eV per atom on average, and a compound carries its elements' errors in proportion.", "The states at the Fermi level are averaged over about 0.1 eV.", "A label such as Ni1 counts that element's sites, in the structure's order.", "The formation energy is relative to ferromagnetic fcc Ni and α-rhombohedral B.", "Our list of phases has no other structure of this formula, so none was compared."], "values": {"formation_energy_eV_per_atom": -0.04, "energy_above_hull_meV_per_atom": 77, "cohesive_energy_eV_per_atom": 5.87, "band_gap_eV": 0.0, "states_at_fermi_level_per_eV_per_atom": 0.23, "unenhanced_sommerfeld_coefficient_mJ_per_K2_per_mol_of_atoms": 0.54, "density_g_per_cm3": 5.03, "volume_Å3_per_atom": 7.33, "magnetic_order": "none", "dimensions_of_bonding": 3, "is_polar": false, "nearest_neighbours_Å": {"B–B": 1.63, "Ni–B": 1.99}, "neighbours": {"Ni1": "12 B at 2.01 to 2.32 Å", "Ni2": "12 B at 1.99 to 2.41 Å and 2 Ni at 2.62 Å", "Ni3": "9 B at 2.10 to 2.23 Å and 3 Ni (1 at 2.47 and 2 at 2.62 Å) [1 more B at 2.97 Å]", "B1": "2 B at 1.71 Å (117° apart) and 6 Ni (4 at 2.14 and 2 at 2.21 Å)", "B2": "4 B (2 at 1.71 and 2 at 1.80 Å) and 6 Ni (2 at 2.23 and 4 at 2.41 Å)", "B3": "6 B at 1.83 to 1.91 Å and 2 Ni at 2.11 and 2.20 Å", "B4": "4 B (1 at 1.69, 2 at 1.79 and 1 at 1.91 Å) and 4 Ni (1 at 2.01, 2 at 2.14 and 1 at 2.39 Å)", "B5 and B9": "4 B at 1.69 to 1.87 Å and 3 Ni at 1.99 to 2.23 Å", "B6 and B7": "5 B at 1.63 to 1.84 Å and 2 Ni at 2.18 to 2.19 Å", "B8": "4 B (1 at 1.73, 1 at 1.78 and 2 at 1.79 Å) and 5 Ni (1 at 2.20, 2 at 2.32 and 2 at 2.41 Å)"}, "lowest_mixture_of_other_formulas": [{"formula": "B", "share_of_atoms": 0.583}, {"formula": "Ni4B3", "space_group": "Pnma", "share_of_atoms": 0.417, "formation_energy_eV_per_atom": -0.283, "structure_is_from": "the Materials Project"}], "energy_above_that_mixture_meV_per_atom": 77}, "structure": {"cell": {"a": 19.187, "b": 2.922, "c": 5.493}, "sites": [["Ni", "2a", 0, 0, 0], ["Ni", "4i", 0.1508, 0, 0.4206], ["Ni", "4j", 0.1856, 0.5, 0.0432], ["B", "2e", 0.25, 0, 0.2172], ["B", "2f", 0.25, 0.5, 0.3806], ["B", "4i", 0.0669, 0, 0.6943], ["B", "4i", 0.1047, 0, 0.0163], ["B", "4i", 0.1614, 0, 0.7801], ["B", "4j", 0.0086, 0.5, 0.7034], ["B", "4j", 0.069, 0.5, 0.4941], ["B", "4j", 0.0782, 0.5, 0.1814], ["B", "4j", 0.2037, 0.5, 0.6664]], "relaxed_in": "r²SCAN", "before_relaxation": {"source": "a guess, made by putting other elements into another crystal's structure, and relaxing or resizing it with learned potentials", "space_group": "Pmma", "cell": {"a": 19.246, "b": 2.943, "c": 5.502}, "sites": [["Ni", "2a", 0, 0, 0], ["Ni", "4i", 0.1503, 0, 0.4288], ["Ni", "4j", 0.1855, 0.5, 0.0494], ["B", "2e", 0.25, 0, 0.22], ["B", "2f", 0.25, 0.5, 0.3869], ["B", "4i", 0.0679, 0, 0.6943], ["B", "4i", 0.1042, 0, 0.0164], ["B", "4i", 0.162, 0, 0.7855], ["B", "4j", 0.0085, 0.5, 0.6996], ["B", "4j", 0.0702, 0.5, 0.4921], ["B", "4j", 0.0769, 0.5, 0.1762], ["B", "4j", 0.2034, 0.5, 0.6716]]}}, "notes_on_the_results": {"notes": ["The relaxed crystal is itself among the listed phases, one built by analogy with a form of Co₅B₁₆.", "No lower state came from starting with parallel or opposed spins."]}, "run_times": {"relaxation_and_ground_state": ["The learned potential PET-OMat, first guess at the structure, which DFT may not use (42 atoms): 16 s on 4 vCPUs (AMD EPYC).", "r²SCAN single point, 14 runs: from 10 s (42 atoms, 96 k-points, light settings) to 57 s (84 atoms, 48 k-points, spin-polarised, light settings) on 16 vCPUs (AMD EPYC), summing to 5.1 min.", "r²SCAN relaxation (42 atoms, 132 k-points, 6 steps): 29 s on 16 vCPUs (AMD EPYC).", "r²SCAN single point with band energies (42 atoms, 168 k-points, bands at 170 k-points): 35 s on 16 vCPUs (AMD EPYC).", "Together these used 1.7 vCPU-hours."]}}